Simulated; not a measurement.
{"formula": "Ba3Ti2S7", "space_group": "I4/mmm", "property": "electronic permittivity and Born charges", "method": {"name": "HSE06 perturbation theory, with the ions held, on the structure from r²SCAN", "program": "dft", "known_error": "In our tests of HSE06 on 19 crystals without moments, the electronic permittivity was typically 2% from the measured one, and at worst 35% too low."}, "caution": "Some of these results are doubtful; see the notes after them.", "values": {"electronic_permittivity": null, "refractive_index": null, "principal_refractive_indices": null, "birefringence": null, "reflectance_below_the_gap": null, "electronic_polarisability_Å3_per_formula_unit": null, "electronic_permittivity_tensor": null, "born_charges_e": null}, "structure": {"cell": {"a": 4.796, "c": 25.34}, "sites": [["Ba", "2a", 0, 0, 0], ["Ba", "4e", 0, 0, 0.1812], ["Ti", "4e", 0, 0, 0.4015], ["S", "2b", 0, 0, 0.5], ["S", "4e", 0, 0, 0.3058], ["S", "8g", 0, 0.5, 0.0951]], "relaxed_in": "r²SCAN", "starting_structure": "a calculated one from the Alexandria database"}, "ground_state": {"method": "r²SCAN", "program": "dft", "energy_above_hull_meV_per_atom": 38, "magnetic_order": "none"}, "notes_on_the_results": {"notes": ["The numbers that follow are only as calculated, and are too unsure to count as results. The response to a field didn't converge with the k-points of our usual mesh, and no finer one was run.", "Electronic permittivity ε∞, with the ions held: 9.16 in the plane of a and b and 7.29 along c, with a mean of 8.54. Well below the gap and above the vibrations, the mean gives a refractive index of 2.922, and the birefringence is 0.328, with the lower index for a field along c.", "Born charges in e, as means over directions: Ba1 +2.65 (principal values +2.09, +2.94 and +2.94), Ba2 +2.83 (principal values +2.57, +2.57 and +3.34), Ti +8.61 (principal values +6.16, +9.83 and +9.83), S1 −3.34 (principal values −5.15, −2.44 and −2.44), S2 −3.22 (principal values −4.89, −2.38 and −2.38), S3 −3.93 (principal values −7.73, −2.53 and −1.54).", "Where the gap without exact exchange is narrow or closed, as it is here, HSE06's electronic permittivity can be far off.", "The structure's stability wasn't tested in HSE06. In r²SCAN a vibration at Γ is imaginary, at 124i cm⁻¹.", "The remaining notes are on the crystal's structure and ground state.", "In r²SCAN, a gap as narrow as this crystal's is often half the real one, or less."]}, "run_times": {"this_property": ["HSE06 single point (12 atoms, 25 k-points): 15 s on 16 vCPUs (Intel Xeon).", "HSE06 DFPT permittivity and Born charges with their ground state (12 atoms, 25 k-points): 9.2 min on 32 vCPUs (Intel Xeon).", "Together these used 5.0 vCPU-hours."]}}